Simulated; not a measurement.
{"formula": "Zr3Co2Ga4", "space_group": "C2/m", "property": "electric field gradients and quadrupole couplings", "method": {"name": "r²SCAN", "program": "dft", "known_error": "In our tests on 74 crystals, none a known magnet or with a U, 83 quadrupole couplings lay typically 10% from the measured ones, but small ones can be far off, and in four salts with nearly degenerate d orbitals Fe's Mössbauer splittings were mostly 1.6 to 3 times too large."}, "notes": ["The gradients are for atoms at rest. Vzz is the tensor's principal value of largest size. A coupling is the size of eQVzz/h, for the isotope's tabulated quadrupole moment Q (Stone, IAEA, INDC(NDS)-0833, 2021). A site's number counts its element's sites in the structure's order.", "The gradients are those of the magnetic state, whose order, uneven filling of the orbitals or slight distortion can give a site a gradient or an asymmetry that the structure's symmetry forbids. Where it makes a site's atoms differ, the largest is given. An NQR line leaves out the hyperfine field of that order, which would split it.", "The remaining notes are on the crystal's structure and ground state.", "r²SCAN puts the magnetic metals Cr, Fe and Co too low in energy beside many of their compounds, so one that has been made can seem unstable, most of all where that element is among its competing phases.", "r²SCAN can give a metal moments that are too large, or that the real one lacks, and can choose the wrong order."], "caution": "Some of these results are doubtful; see the notes after them.", "structure": {"cell": {"a": 9.987, "b": 4.1, "c": 7.852, "beta": 110.27}, "sites": [["Zr", "2a", 0, 0, 0], ["Zr", "4i", 0.3593, 0, 0.3174], ["Co", "4i", 0.3174, 0, 0.642], ["Ga", "4i", 0.0795, 0, 0.3952], ["Ga", "4i", 0.2878, 0, 0.9314]], "relaxed_in": "r²SCAN", "starting_structure": "a calculated one from the Alexandria database"}, "values": {"sites": {"Zr1": {"Vzz_1e21_V_per_m2": 3.45, "asymmetry": 0.96, "isotope": "91Zr", "quadrupole_coupling_size_MHz": 14.7, "highest_NQR_line_MHz": 3.9}, "Zr2": {"Vzz_1e21_V_per_m2": 2.79, "asymmetry": 0.69, "isotope": "91Zr", "quadrupole_coupling_size_MHz": 11.9, "highest_NQR_line_MHz": 3.31}, "Co": {"Vzz_1e21_V_per_m2": 3.09, "asymmetry": 0.74, "isotope": "59Co", "quadrupole_coupling_size_MHz": 31.4, "highest_NQR_line_MHz": 6.34}, "Ga1": {"Vzz_1e21_V_per_m2": -6.29, "asymmetry": 0.31, "Vzz_axis": "along b", "isotope": "69Ga", "quadrupole_coupling_size_MHz": 26.0, "highest_NQR_line_MHz": 13.2}, "Ga2": {"Vzz_1e21_V_per_m2": -3.57, "asymmetry": 0.16, "Vzz_axis": "at 24° to its shortest bond (to Co)", "isotope": "69Ga", "quadrupole_coupling_size_MHz": 14.8, "highest_NQR_line_MHz": 7.42}}}, "ground_state": {"method": "r²SCAN", "program": "dft", "energy_above_hull_meV_per_atom": 35, "magnetic_order": "antiferromagnetic"}, "notes_on_the_results": {"notes": ["By Löwdin's projections, Ga1's p orbital along the axis of Vzz holds 0.96 electrons, and the two across it 0.85 each on average; Ga2's p orbital along the axis of Vzz holds 0.89 electrons, and the two across it 0.83 each on average. These counts move charge from anions to cations, so they compare only between sites with like neighbours, and to about 0.03 electron. In our tests an imbalance of under 0.2 electron followed the gradient poorly.", "At Zr1, Zr2 and Co, a coarser mesh of k-points may change the gradient by up to a quarter, or by 0.04 × 10²¹ V/m² where it is small.", "Where the asymmetry is near 1, Vzz's sign and axis say little.", "The remaining notes are on the crystal's structure and ground state.", "The crystal lies 35 meV per atom above another structure of this formula, one built by analogy with a form of Tm₃Co₂In₄, in space group P-6."]}, "run_times": {"this_property": ["r²SCAN single point with electric field gradients, 2 runs (18 atoms, spin-polarised): 2.2 min (672 k-points) and 2.3 min (324 k-points) on 16 vCPUs.", "r²SCAN single point (18 atoms, 288 k-points, spin-polarised): 2.3 min on 16 vCPUs (Intel Xeon).", "Together these used 1.8 vCPU-hours."]}}